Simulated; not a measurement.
{"molecule": "Ag(OH)", "what": "The cross section and rate for the ionisation of hydroxosilver by electrons, with its polarisability, in the gas", "formula": "HAgO", "ligands": {"OH": "hydroxo"}, "about": "Each species is calculated as one molecule in vacuum, in its lowest form found. Molecules are chosen to fill series, and some have never been made.", "series": ["The ions of M(OH), in the gas", "The ions of AgX, in the gas"], "method": {"structure": "The lowest form found of the neutral, a singlet, from starts that the learned potential OrbMol-v2 proposed. It was relaxed in ωB97X-D3(BJ), in PySCF.", "cross_section": "The binary-encounter-Bethe (BEB) model of Kim and Rudd (Phys. Rev. A 50, 3954), a formula with no fitted constant, on the binding and kinetic energies of Hartree–Fock orbitals from PySCF 2.15.1. Those are in def2-TZVP. The level with the largest share (100%) of the orbital that ωB97X-D3(BJ)'s ion lacks is moved to ωB97M-V's vertical ionisation energy, as is any that lies above that, and the others keep Hartree–Fock's energies, which are often too deep. The rates depend strongly on those levels, so they're rougher than the peak. It's the total over all the ions that a collision gives, but leaves out excitation followed by autoionisation. Orbitals of like energies are listed together. Atoms beyond Ne have that basis uncontracted, and SBKJC core potentials, after Huo and Kim (Chem. Phys. Lett. 319, 576). Ionisation from those cores is left out.", "on_G₀W₀'s_levels": "The same sum, on ωB97X-D3(BJ)'s orbitals in that basis, with their binding energies from PySCF's G₀W₀ (density-fitted, by analytic continuation), and with no level moved. Each estimates a band of the photoelectron spectrum, without spin–orbit coupling, though beyond about 20 eV a real band often breaks up into satellites. Levels that DFT puts deeper than 40 eV only keep DFT's energies, and are marked so. A level's make-up is Löwdin's, in the free atoms' orbitals.", "dipole_and_polarisability": "ωB97M-V without its VV10 term, in PySCF, with all electrons in x2c-TZVPPall and diffuse functions. The polarisability is the electronic part alone, from the dipole in small static fields."}, "checks_against_measurements": ["On 1 measured peak cross section of a transition metal's compound, BEB on Hartree–Fock's levels is off by 0.30 Å² (2.0%), but that is too few to judge. BEB on G₀W₀'s levels is off by 9.7%.", "The rates, and the cross sections away from the peak, aren't checked.", "On 23 measured first photoelectron bands of transition metals' compounds (mostly closed shells), G₀W₀ is off by a mean of 0.25 eV (2.6%) and at most 0.7 eV, which passes the limit of 5% that was set beforehand. Their deeper levels aren't checked.", "On 16 measured polarisabilities (of hydrides, halides, three metallocenes and OsO4), ωB97M-V is off by a mean of 0.31 Å³ (3.6%), which passes the limit of 6% that was set beforehand, as do its trends. It had no case like this one, so this counts as unchecked."], "vertical_ionisation_energy_eV": {"ωB97M-V": 9.08, "PBE0-D3(BJ)": 9.07, "r²SCAN-D4": 9.12, "B2GP-PLYP-D3(BJ)": 9.21, "CCSD(T)": 9.25}, "Hartree–Fock_orbitals_[binding_eV,kinetic_eV,electrons]": [[9.9, 59.7, 2], [10.2, 62.5, 2, "moved to the ionisation energy"], [13.1, 75.4, 2], [14.6, 90.8, 8], [15.8, 67.8, 2], [32.2, 72.4, 2], [74.9, 75.6, 6], [116.6, 50.5, 2], [556.4, 794.6, 2]], "BEB_cross_section_Å²": {"10 eV": 0.105, "12 eV": 0.506, "15 eV": 1.18, "20 eV": 2.74, "30 eV": 4.88, "50 eV": 6.78, "70 eV": 7.37, "100 eV": 7.46, "200 eV": 6.41, "500 eV": 4.05, "1000 eV": 2.54}, "its_peak": {"eV": 89, "Å²": 7.48}, "BEB_rate_coefficient_for_Maxwellian_electrons_m³_per_s": {"kT = 2 eV": {"value": 2.4e-16, "with_the_methods'_highest_and_lowest_ionisation_energies": [2.3e-16, 2.4e-16]}, "kT = 3 eV": {"value": 1.7e-15, "with_the_methods'_highest_and_lowest_ionisation_energies": [1.7e-15, 1.7e-15]}, "kT = 5 eV": {"value": 1e-14, "with_the_methods'_highest_and_lowest_ionisation_energies": [1e-14, 1e-14]}, "kT = 10 eV": {"value": 5.1e-14, "with_the_methods'_highest_and_lowest_ionisation_energies": [5e-14, 5.1e-14]}}, "on_G₀W₀'s_levels": {"G₀W₀_levels_[binding_eV,kinetic_eV,electrons,make-up]": [[9.2, 61.8, 4, "78% O 2p"], [11.9, 83.1, 2, "62% Ag 4d, 26% O 2p"], [12.9, 89.0, 8, "94% Ag 4d"], [14.6, 62.3, 2, "52% O 2p, 33% Ag 4d"], [27.7, 73.3, 2, "76% O 2s"], [65.4, 76.1, 6, "100% Ag 4p", "DFT's"], [103.1, 51.5, 2, "100% Ag 4s", "DFT's"], [520.7, 793.9, 2, "100% O 1s", "DFT's"]], "BEB_cross_section_Å²": {"10 eV": 0.152, "12 eV": 0.579, "15 eV": 1.61, "20 eV": 3.43, "30 eV": 5.77, "50 eV": 7.8, "70 eV": 8.39, "100 eV": 8.44, "200 eV": 7.19, "500 eV": 4.51, "1000 eV": 2.81}, "its_peak": {"eV": 86, "Å²": 8.49}, "BEB_rate_coefficient_for_Maxwellian_electrons_m³_per_s": {"kT = 2 eV": 3e-16, "kT = 3 eV": 2.2e-15, "kT = 5 eV": 1.3e-14, "kT = 10 eV": 6.1e-14}, "agreement": "Its first level, at 9.15 eV, is 1% above ωB97M-V's vertical ionisation energy. Its peak is 13% above that on Hartree–Fock's levels, and its rate at kT = 3 eV is 26% above theirs."}, "in_ωB97M-V": {"dipole_moment_D": 4.91, "mean_polarisability_Å³": 4.82}, "atoms_in_ωB97X-D3(BJ)_Å": "Ag 0.000 0.000 0.000; O -0.049 -1.475 1.370; H -0.373 -1.127 2.205", "run_times": ["ωB97X-D3(BJ) relaxations of a neutral species, with its vibrations, and its single points in four functionals and with spin–orbit coupling, and its ions at that structure, its Hartree–Fock orbitals and its dipole in small fields, in PySCF (3 atoms): 134 s on 4 vCPUs (AMD EPYC).", "ωB97X-D3(BJ) single points of a neutral and its cation, with the neutral's Hartree–Fock orbitals and G0W0 levels, in PySCF (3 atoms): 11 s on 4 vCPUs (AMD EPYC)."]}